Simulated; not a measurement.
{"formula": "Cs2W3O9(TeO3)", "space_group": "P6_3", "property": "Bader charges", "method": {"name": "r²SCAN, with Bader's analysis of the density", "program": "our DFT code", "known_error": "In our tests on over 100 crystals, our DFT code's and VASP's mean charges of an element differed by 0.01 e in the median, and by about 0.3 e at most, in perchlorates, where our DFT code's match a calculation with all the electrons."}, "notes": ["Sites are numbered by element in the order of the structure's list, and are given only where an element's atoms differ by 0.05 e or more.", "A Bader charge is not an oxidation state: in a salt it's usually smaller, and in an alloy it also counts how the atoms share the space.", "Our own script averages the atoms' charges, and gives any maximum of the density on a bond between two like atoms of a non-metal or metalloid to those atoms.", "The values leave out spin–orbit coupling.", "The remaining notes are on the crystal's structure and ground state.", "In a wide-gap oxide of Ti, V, Nb, Ta, Mo or W, the gap in r²SCAN is typically 0 to 15% below the measured edge of absorption, by our tests.", "With spin–orbit coupling a gap in r²SCAN is usually too narrow, so it needn't be nearer the real one than the gap without."], "caution": "The crystal's structure or ground state is in some doubt; see the notes after the results.", "values": {"mean_charges_e": {"Cs": 0.92, "W": 3.13, "Te": 2.4, "O": -1.14}, "charges_of_unlike_sites_e": {"O1": -1.15, "O2": -1.15, "O3": -1.25, "O4": -0.99}, "mean_basin_volumes_Å3": {"Cs": 35.9, "W": 8.9, "Te": 17.3, "O": 14.8}}, "structure": {"cell": {"a": 7.339, "c": 12.552}, "sites": [["Cs", "2b", "1/3", "2/3", 0], ["Cs", "2b", "1/3", "2/3", 0.3611], ["W", "6c", 0.147, 0.3382, 0.6664], ["Te", "2a", 0, 0, 0.431], ["O", "6c", 0.09, 0.5482, 0.6299], ["O", "6c", 0.1218, 0.2479, 0.1748], ["O", "6c", 0.1269, 0.8658, 0.5026], ["O", "6c", 0.1935, 0.3867, 0.8025]], "relaxed_in": "r²SCAN", "starting_structure": "a measured one from the Crystallography Open Database"}, "ground_state": {"method": "r²SCAN", "program": "our DFT code", "energy_above_hull_meV_per_atom": 0, "magnetic_order": "none"}, "notes_on_the_results": {"notes": ["The remaining notes are on the crystal's structure and ground state.", "The ground state's band edges weren't searched for again with spin–orbit coupling, so its gap with that may be too wide."]}, "run_times": {"this_property": ["Our DFT code, r²SCAN single point with Bader charges (36 atoms, 75 k-points): 21 s on 16 vCPUs (AMD EPYC)."]}}